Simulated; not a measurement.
{"formula": "Zr2RhPd", "space_group": "Amm2", "property": "optical response and colour of a metal", "method": {"name": "r²SCAN", "program": "dft", "known_error": "In our tests on 21 metals, its reflectance near 633 nm missed the measured one by 4 percentage points in the median, but by 19 to 28 in copper, TiN and AuAl₂, and in an earlier test by 38 in VN."}, "notes": ["The spectrum is that of independent particles, without local fields or spin–orbit coupling. The free electrons' damping isn't calculated, but taken as 0.1 eV. The transitions between bands are smeared by 0.1 eV, and their lifetimes, which would smooth peaks and dips, are left out.", "A reflectance is a flat surface's at normal incidence, and the colour is that of its mirror reflection in daylight. They and ε are means over polarisations. The film is free-standing and has that mean ε, and the sunlight is AM1.5G. The sphere is far smaller than the wavelength, and a value for a range is a mean over photon energy.", "The lowest plasmon is taken as the first energy at which ε₁ rises through zero with an ε₂ under 2, or under 5 if that zero is sharp. The strongest peak of energy loss can lie far higher. Over 8 eV ε₁ often grazes zero, so the plasmon can be many eV wide, and another zero could have counted. Its energy hasn't been tested against measurement."], "values": {"unscreened_plasma_energy_of_free_electrons_eV": 4.12, "least_unscreened_plasma_energy_over_polarisations_eV": 3.63, "polarisation_of_plasmon_and_onset": "along b", "lowest_plasmon_eV": 12.15, "interband_onset_eV": null, "reflectance_percent": {"450 nm": 50, "550 nm": 49, "633 nm": 56, "650 nm": 57}, "permittivity_at_633_nm": {"ε1": -1.4, "ε2": 21}, "interband_ε2": {"0.5 eV": 66, "0.75 eV": 45, "1 eV": 32, "1.25 eV": 26, "1.5 eV": 24, "2 eV": 20, "3 eV": 15, "5 eV": 11}, "plasmonic_quality_−ε1/ε2_at_633_nm": 0.07, "colour_CIELAB": {"L*": 77, "a*": 4, "b*": 1, "C*": 4}, "sunlight_absorbed_by_an_opaque_piece_percent": 43, "daylight_through_a_10_nm_film_percent": 25, "width_of_hyperbolic_range_eV": 0.0, "absorption_of_a_small_sphere_in_water_um2_per_um3": {"400 to 700 nm": 14, "700 to 1350 nm": 5.3}, "mean_interband_ε2_from_800_to_2500_nm": 36}, "structure": {"cell": {"a": 4.34, "b": 3.33, "c": 10.258}, "sites": [["Zr", "2a", 0, 0, 0], ["Zr", "2b", 0.5, 0, 0.2833], ["Rh", "2a", 0, 0, 0.7376], ["Pd", "2b", 0.5, 0, 0.5542]], "relaxed_in": "r²SCAN", "starting_structure": "a calculated one from the Open Quantum Materials Database"}, "ground_state": {"method": "r²SCAN", "program": "dft", "energy_above_hull_meV_per_atom": 0, "magnetic_order": "none"}, "notes_on_the_results": {"notes": ["The free electrons' plasma energy is 4.12 eV (4.3 along a, 4.4 along b and 3.6 along c). The plasmon is given for light polarised along b, where the crystal conducts best. That polarisation's ε₁ first rises through zero at 3.19 eV, but with an ε₂ of 13 that is too damped to count as a plasmon. The lowest zero that is sharp, or has little loss, is the plasmon at 12.15 eV.", "For light polarised along b, the ε₂ of the transitions between bands is already over 1 at 0.3 eV, the lowest energy that is looked at, so no onset is given. A clear window, in which it stays under 1 just above the plasmon, is looked for only where the plasmon lies under 5 eV.", "At 633 nm, by axis, ε is 3.9 + 19i along a, −6.9 + 23i along b and −1.2 + 21i along c. Depending on the polarisation, it reflects 50% along a, 62% along b and 55% along c, a contrast of 12 points.", "The absorption of a small sphere of it in water has no strong, clear peak between 0.5 and 5 eV, but rises to 50 μm² per μm³ by 5 eV. The sphere's plasmon needs ε₁ near −3.5 and a small ε₂.", "From 1.04 eV to 3.18 eV, ε₁ is negative for one polarisation and positive for another, and that is the widest of several such stretches. But to count as hyperbolic it has to be larger in size than ε₂ in both, and no such range is 0.05 eV wide. Within that stretch it comes nearest at 2.17 eV, where ε is 4.8 + 18i along a, −4.5 + 16i along b and 2.1 + 17i along c."]}, "run_times": {"this_property": ["r²SCAN single point with independent-particle optics (4 atoms, 756 k-points, 378-point k-mesh for the optics, 74 bands, k·p interpolation between the k-points): 42 s on 4 vCPUs (AMD EPYC)."]}}